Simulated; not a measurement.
{"formula": "Na3Sb", "space_group": "P6_3/mmc", "property": "an insulator's quasiparticle gap, as photoemission measures it", "method": {"name": "a repeat of G₀W₀, starting from the crystal as relaxed in r²SCAN+rVV10", "program": "VASP 6.6.1", "settings": {"start": "r²SCAN"}, "as_run": ["G₀W₀ was repeated only on a coarser k-mesh and with the smaller bases, with no estimate of the repeat's own error. The corrections for finer meshes and for the largest basis are our DFT code's in both results, and are unchecked."], "by_quantity": ["band gap, least direct gap: G₀W₀ from r²SCAN"], "the_first_calculation_in_general": "One step of many-body perturbation theory corrects a starting functional's band edges for screened exchange and correlation. Excitons, phonons and spin–orbit coupling, which usually lower absorption edges, are left out. Started from r²SCAN it averaged 0.1 eV above 24 simple solids' measured gaps, and started from HSE06 0.3, scattering by 0.2. From r²SCAN, shallow filled d levels left gaps too narrow, by 1.4 eV in CuCl and 0.5 in ZnO, probably partly because our basis is incomplete. Our DFT code calculates the quasiparticle levels. Our own scripts extrapolate them in plane waves and k-points, interpolate the corrections onto the crystal's denser bands, and for heavy atoms may estimate spin–orbit coupling from its effect in r²SCAN."}, "notes": ["VASP repeated G₀W₀ from r²SCAN on the ground state's structure, with its own PAW files, on 4 k-points. VASP also repeated the runs that extrapolate the basis, up to a cutoff of 165 eV in the screening, on a coarse mesh. The corrections for finer meshes and higher cutoffs are our DFT code's."], "caution": "Some of these results are doubtful; see the notes after them.", "structure": {"cell": {"a": 5.305, "c": 9.436}, "sites": [["Na", "2b", 0, 0, 0.25], ["Na", "4f", "1/3", "2/3", 0.5832], ["Sb", "2c", "1/3", "2/3", 0.25]], "relaxed_in": "r²SCAN+rVV10", "starting_structure": "a measured one from the Crystallography Open Database"}, "values": {"band_gap_by_G₀W₀_from_r²SCAN_in_eV": 1.56, "least_direct_gap_by_G₀W₀_from_r²SCAN_in_eV": 1.56, "excess_of_the_least_direct_gap_over_the_band_gap_by_G₀W₀_from_r²SCAN_in_eV": 0}, "notes_on_the_results": {"notes": ["Band gap by G₀W₀: 1.56 eV with VASP's runs in place of those of our DFT code, against 1.49 from our DFT code alone.", "G₀W₀ was repeated only on a coarser k-mesh and with the smaller bases, with no estimate of the repeat's own error. The corrections for finer meshes and for the largest basis are our DFT code's in both results, and are unchecked."]}, "run_times": {"this_calculation": ["VASP, G₀W₀@r²SCAN quasiparticle energies with their ground state, 3 runs (8 atoms, 4 k-points): from 4.3 min (576 bands, 100 eV screening cutoff) to 6.0 min (1,152 bands, 165 eV screening cutoff) on 16 vCPUs, summing to 15 min."]}}